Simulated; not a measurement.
{"molecule": "ReOF", "what": "How fluorooxorhenium ionises, takes up an electron and breaks into ions, in the gas", "formula": "FORe", "about": "Each species is calculated as one molecule in vacuum, in its lowest form found. Molecules are chosen to fill series, and some have never been made.", "series": ["The ions of MOF, in the gas", "The ions of Re(O)X, in the gas", "The ions of ReOₙF, in the gas", "The ions of ReOFₙ, in the gas", "Ions by the loss of O from MOF, in the gas", "Ions by the loss of O from Re(O)X, in the gas", "Ions by the loss of O from ReOₙF, in the gas", "Ions by the loss of O from ReOFₙ, in the gas", "Ions by the loss of F from MOF, in the gas", "Ions by the loss of X from Re(O)X, in the gas", "Ions by the loss of F from ReOₙF, in the gas", "Ions by the loss of F from ReOFₙ, in the gas"], "method": {"program": "PySCF 2.15.1, with density fitting. Our own code converges most of its orbitals, by direct minimisation, moves the atoms, and does some of its sums in a faster order.", "structures": "Relaxed in ωB97X-D3(BJ) and def2-TZVP (def2-SVP on C and H past 12 atoms), with core potentials beyond Kr, and with diffuse s and p functions for an anion. Differences of its forces gave the harmonic vibrations. Hirshfeld's charges and spins rest on spherical, spin-restricted Hartree–Fock atoms in their ground configurations, with fractional fillings.", "search": "A neutral's shapes, conformers and spins were searched with the learned potential OrbMol-v2, and then with DFT. Each ion was relaxed in its likely spins, first in def2-SVP, from the neutral's structure, from forms that the potential proposed and, with up to 8 atoms, from stretched and bent ones. It's the lowest form that any start reached, even if its bonds changed. Other isomers weren't searched for, and may lie lower.", "energies": "Differences of single points on those structures, with all electrons and scalar relativity (X2C), in x2c-TZVPPall with diffuse s, p and d functions (on H, x2c-TZVPall with a diffuse s). Each electronic state is the lowest found in ωB97X-D3(BJ), and the other methods start from it. Open shells are unrestricted, and so is a singlet where that was found to lower it. The main method is ωB97M-V, whose VV10 term is added after convergence, and B2GP-PLYP is a double hybrid. Each species has the spin that is lowest in ωB97M-V, unless all three other functionals put another lower. PBE0, and r²SCAN more so, tend to spread a hole or an extra electron too widely, which makes such ions too stable. An anion counts only if it holds its electron, in ωB97M-V and at its own structure, since the energy of one that doesn't depends on the basis.", "CCSD(T)": "On BHandHLYP's determinant of the same state, in x2c-QZVPPall with diffuse s to f functions (on H, x2c-TZVPPall with diffuse s and p). The empty orbitals are cut to the natural ones with fillings over about 10⁻⁴, and MP2 adds the rest. The valence is correlated, with the outer core of groups 1 to 12 and the filled d shell of groups 13 and 14. It isn't extrapolated to a complete basis.", "shared_terms": "Every method's value includes the same spin–orbit shift, from two-component X2C with Boettger's screening, in a split-valence basis, with 30% exact and 70% non-collinear Slater exchange, whose spin part is scaled where a transition metal's spin would otherwise change. In tests that scaling itself lowered a state by up to 0.14 eV (2% of an ionisation energy), and which states had it isn't recorded. The shift can also miss much of a degenerate level's lowering, which matters most in small radicals of heavy metals. Adiabatic values and thresholds are for 0 K, with the same unscaled zero-point energies. Vertical ones have none. An affinity is positive where the anion lies below the neutral.", "neutrals_whose_search_was_refined_in_PBE0-D3(BJ)_in_dft": ["ReF"]}, "checks_against_measurements": ["On 24 measured vertical ionisation energies of transition metals' compounds (d⁰ and d¹⁰ halides and oxides, metallocenes and two carbonyls), ωB97M-V is off by a mean of 0.22 eV (2.3%), which passes the limit of 5% that was set beforehand, as do its trends. It had no case like this one, so this counts as unchecked.", "On 23 measured adiabatic ionisation energies of transition metals' compounds (small oxides, carbonyls, Cp compounds and three monofluorides), ωB97M-V is off by a mean of 0.22 eV (2.9%), which passes the limit of 5% that was set beforehand, as do its trends. It had no case like this one, so this counts as unchecked.", "On 36 measured adiabatic electron affinities of transition metals' compounds (mostly oxides and carbonyls, with only two halides), ωB97M-V is off by a mean of 0.20 eV (9.8%), which passes the limit of 12% that was set beforehand, as do its trends. It had no case like this one, so this counts as unchecked.", "On 14 measured vertical detachment energies (two thirds of them of metal halides' closed-shell anions), ωB97M-V is off by a mean of 0.13 eV (2.7%), but that is too few to judge. It gave no value for 1 more. Its mean signed error is -2.0%, and its largest is 0.22 eV. Its differences between related molecules are 17% off, and 5 of the 5 that are clearly not zero have the right sign. The other methods' mean errors are PBE0-D3(BJ) 11.1% on 14, r²SCAN-D4 15.0% on 14, B2GP-PLYP-D3(BJ) 5.4% on 14, CCSD(T) 1.2% on 14.", "On 16 measured thresholds of dissociative ionisation (of halomethanes, three hydrides and three carbonyls), ωB97M-V is off by a mean of 0.25 eV (2.1%), which passes the limit of 3% that was set beforehand, as do its trends. It had no case like this one, so this counts as unchecked.", "Vertical affinities and the other thresholds have no check of their own."], "check_of_the_search": "120 of these molecules, of up to 25 atoms, were drawn at random and calculated again from other starts, with twice the search. Of 63 main-group ones, 59 kept their ionisation energies and adiabatic affinity within 0.05 eV (about 0.5% of an ionisation energy), and in 1 a value changed by over 0.2 eV or only one search found the ion. Of 57 with a transition metal, 54 kept their ionisation energies and adiabatic affinity within 0.05 eV (about 0.5% of an ionisation energy), and in none a value changed by over 0.2 eV or only one search found the ion.", "check_in_a_second_code": "Psi4 1.11 repeated ωB97M-V's single points for 56 small molecules drawn at random, from its own first guess and with no search for the electronic state. Of 99 adiabatic ionisation energies and affinities, 88 agree within 0.02 eV (about 0.2% of an ionisation energy, or 1% of an affinity), and 9 differ by over 0.1 eV. In 8 of those Psi4's total energies are the higher, as they would be if it stopped in a higher state. The median difference is 0.3 meV. ", "doubts": ["Some of these results are doubtful; see the notes after them."], "ionisation": {"vertical_ionisation_energy": {"eV": {"ωB97M-V": 9.34, "PBE0-D3(BJ)": 9.13, "r²SCAN-D4": 9.08, "B2GP-PLYP-D3(BJ)": 9.31, "CCSD(T)": 9.13}, "agreement": "They agree on its sign, and span 0.26 eV (3% of ωB97M-V's).", "of_which_eV": {"spin–orbit": 0.13}}, "adiabatic_ionisation_energy": {"eV": {"ωB97M-V": 9.28, "PBE0-D3(BJ)": 9.07, "r²SCAN-D4": 9.03, "B2GP-PLYP-D3(BJ)": 9.21, "CCSD(T)": 9.11}, "agreement": "They agree on its sign, and span 0.25 eV (3% of ωB97M-V's).", "of_which_eV": {"zero-point": 0.01, "spin–orbit": 0.11}}, "the_ion's_relaxation_from_the_neutral's_structure_in_ωB97M-V_eV": -0.06, "the_orbital_that_is_emptied_in_ωB97M-V": {"percent_on": {"Re 6s": 50, "Re 5d": 45}, "rms_radius_Å": 1.5, "without_that_electron_it_is_a": "quartet"}}, "attachment": {"vertical_electron_affinity": {"eV": {"ωB97M-V": 1.94, "PBE0-D3(BJ)": 1.89, "r²SCAN-D4": 1.82, "B2GP-PLYP-D3(BJ)": 1.95, "CCSD(T)": 1.97}, "agreement": "They agree on its sign, and span 0.15 eV (8% of ωB97M-V's).", "of_which_eV": {"spin–orbit": 0.13}}, "adiabatic_electron_affinity": {"eV": {"ωB97M-V": 2.23, "PBE0-D3(BJ)": 2.14, "r²SCAN-D4": 2.07, "B2GP-PLYP-D3(BJ)": 2.28, "CCSD(T)": 2.32}, "agreement": "They agree on its sign, and span 0.25 eV (11% of ωB97M-V's).", "of_which_eV": {"zero-point": 0.01, "spin–orbit": 0.14}}, "anion's_vertical_detachment_energy": {"eV": {"ωB97M-V": 2.36, "PBE0-D3(BJ)": 2.24, "r²SCAN-D4": 2.24, "B2GP-PLYP-D3(BJ)": 2.35, "CCSD(T)": 2.4}, "agreement": "They agree on its sign, and span 0.16 eV (7% of ωB97M-V's).", "of_which_eV": {"spin–orbit": 0.03}}, "the_ion's_relaxation_from_the_neutral's_structure_in_ωB97M-V_eV": -0.28, "the_extra_electron's_orbital_in_the_relaxed_anion_in_ωB97M-V": {"percent_on": {"Re 6s": 68, "Re 5d": 26}, "rms_radius_Å": 1.8, "without_that_electron_it_is_a": "triplet"}}, "breaking": {"a_threshold_is": "The least energy that an electron has to bring, for two parts at rest in their lowest forms. An ion can appear later than that, since no barrier or rate of breaking is calculated, and attachment happens only at the molecule's resonances, which aren't calculated either. A negative threshold means that the step gives out energy. To break a bond into neutrals or an ion pair, an electron usually has to excite the molecule first, which can take several eV more than the energy given. Only the breaks that are listed were calculated, and another, such as one within a ligand or the loss of H2 or HX, may need less.", "breaks": [{"parts": [{"species": "ReF", "name": "rhenium monofluoride", "spins": {"ReF": "quintet", "ReF⁺": "sextet", "ReF⁻": "sextet"}, "in_ωB97M-V_eV": {"adiabatic ionisation energy": 8.43, "adiabatic electron affinity": 1.16}}, {"species": "O", "name": "oxygen atom", "spins": {"O": "triplet", "O⁺": "quartet", "O⁻": "doublet"}, "in_ωB97M-V_eV": {"adiabatic ionisation energy": 13.79, "adiabatic electron affinity": 1.47}}], "thresholds": [{"bond dissociation energy at 0 K": "ReOF → ReF + O", "eV": {"ωB97M-V": 6.45, "PBE0-D3(BJ)": 6.62, "r²SCAN-D4": 7.16, "B2GP-PLYP-D3(BJ)": 6.82, "CCSD(T)": 6.63}, "agreement": "They agree on its sign, and span 0.71 eV (11% of ωB97M-V's).", "of_which_eV": {"zero-point": -0.08, "spin–orbit": -0.08}}, {"dissociative ionisation": "e⁻ + ReOF → ReF⁺ + O + 2 e⁻", "eV": {"ωB97M-V": 14.88, "PBE0-D3(BJ)": 14.68, "r²SCAN-D4": 15.12, "B2GP-PLYP-D3(BJ)": 15.1, "CCSD(T)": 14.87}, "agreement": "They agree on its sign, and span 0.44 eV (3% of ωB97M-V's).", "of_which_eV": {"zero-point": -0.08, "spin–orbit": 0.21}, "dissociation_energy_of_ReOF⁺_into_these_in_ωB97M-V_eV": 5.6}, {"dissociative ionisation": "e⁻ + ReOF → ReF + O⁺ + 2 e⁻", "eV": {"ωB97M-V": 20.23, "PBE0-D3(BJ)": 20.45, "r²SCAN-D4": 20.84, "B2GP-PLYP-D3(BJ)": 20.47, "CCSD(T)": 20.13}, "agreement": "They agree on its sign, and span 0.71 eV (4% of ωB97M-V's).", "of_which_eV": {"zero-point": -0.08, "spin–orbit": -0.08}, "dissociation_energy_of_ReOF⁺_into_these_in_ωB97M-V_eV": 10.96}, {"dissociative attachment": "e⁻ + ReOF → ReF⁻ + O", "eV": {"ωB97M-V": 5.29, "PBE0-D3(BJ)": 5.43, "r²SCAN-D4": 5.93, "B2GP-PLYP-D3(BJ)": 5.66, "CCSD(T)": 5.31}, "agreement": "They agree on its sign, and span 0.64 eV (12% of ωB97M-V's).", "of_which_eV": {"zero-point": -0.1, "spin–orbit": 0.23}, "dissociation_energy_of_ReOF⁻_into_these_in_ωB97M-V_eV": 7.52}, {"dissociative attachment": "e⁻ + ReOF → ReF + O⁻", "eV": {"ωB97M-V": 4.98, "PBE0-D3(BJ)": 5.26, "r²SCAN-D4": 5.67, "B2GP-PLYP-D3(BJ)": 5.44, "CCSD(T)": 5.24}, "agreement": "They agree on its sign, and span 0.69 eV (14% of ωB97M-V's).", "of_which_eV": {"zero-point": -0.08, "spin–orbit": -0.08}, "dissociation_energy_of_ReOF⁻_into_these_in_ωB97M-V_eV": 7.21}, {"ion pair": "e⁻ + ReOF → ReF⁺ + O⁻ + e⁻", "eV": {"ωB97M-V": 13.41, "PBE0-D3(BJ)": 13.31, "r²SCAN-D4": 13.63, "B2GP-PLYP-D3(BJ)": 13.73, "CCSD(T)": 13.48}, "agreement": "They agree on its sign, and span 0.42 eV (3% of ωB97M-V's).", "of_which_eV": {"zero-point": -0.08, "spin–orbit": 0.21}}]}, {"parts": [{"species": "ReO", "name": "rhenium monoxide", "spins": {"ReO": "quartet", "ReO⁺": "quintet", "ReO⁻": "quintet"}, "in_ωB97M-V_eV": {"adiabatic ionisation energy": 8.53, "adiabatic electron affinity": 1.71}}, {"species": "F", "name": "fluorine atom", "spins": {"F": "doublet", "F⁺": "triplet", "F⁻": "singlet"}, "in_ωB97M-V_eV": {"adiabatic ionisation energy": 17.43, "adiabatic electron affinity": 3.34}}], "thresholds": [{"bond dissociation energy at 0 K": "ReOF → ReO + F", "eV": {"ωB97M-V": 5.9, "PBE0-D3(BJ)": 5.87, "r²SCAN-D4": 6.13, "B2GP-PLYP-D3(BJ)": 5.9, "CCSD(T)": 5.8}, "agreement": "They agree on its sign, and span 0.33 eV (6% of ωB97M-V's).", "of_which_eV": {"zero-point": -0.06}}, {"dissociative ionisation": "e⁻ + ReOF → ReO⁺ + F + 2 e⁻", "eV": {"ωB97M-V": 14.51, "PBE0-D3(BJ)": 14.19, "r²SCAN-D4": 14.43, "B2GP-PLYP-D3(BJ)": 14.65, "CCSD(T)": 14.27}, "agreement": "They agree on its sign, and span 0.46 eV (3% of ωB97M-V's).", "of_which_eV": {"zero-point": -0.06, "spin–orbit": 0.09}, "dissociation_energy_of_ReOF⁺_into_these_in_ωB97M-V_eV": 5.23}, {"dissociative ionisation": "e⁻ + ReOF → ReO + F⁺ + 2 e⁻", "eV": {"ωB97M-V": 23.33, "PBE0-D3(BJ)": 23.3, "r²SCAN-D4": 23.65, "B2GP-PLYP-D3(BJ)": 23.27, "CCSD(T)": 23.13}, "agreement": "They agree on its sign, and span 0.52 eV (2% of ωB97M-V's).", "of_which_eV": {"zero-point": -0.06}, "dissociation_energy_of_ReOF⁺_into_these_in_ωB97M-V_eV": 14.16}, {"dissociative attachment": "e⁻ + ReOF → ReO⁻ + F", "eV": {"ωB97M-V": 4.28, "PBE0-D3(BJ)": 4.28, "r²SCAN-D4": 4.6, "B2GP-PLYP-D3(BJ)": 4.41, "CCSD(T)": 4.25}, "agreement": "They agree on its sign, and span 0.35 eV (8% of ωB97M-V's).", "of_which_eV": {"zero-point": -0.07, "spin–orbit": 0.09}, "dissociation_energy_of_ReOF⁻_into_these_in_ωB97M-V_eV": 6.51}, {"dissociative attachment": "e⁻ + ReOF → ReO + F⁻", "eV": {"ωB97M-V": 2.56, "PBE0-D3(BJ)": 2.64, "r²SCAN-D4": 2.84, "B2GP-PLYP-D3(BJ)": 2.55, "CCSD(T)": 2.46}, "agreement": "They agree on its sign, and span 0.38 eV (15% of ωB97M-V's).", "of_which_eV": {"zero-point": -0.06}, "dissociation_energy_of_ReOF⁻_into_these_in_ωB97M-V_eV": 4.65}, {"ion pair": "e⁻ + ReOF → ReO⁺ + F⁻ + e⁻", "eV": {"ωB97M-V": 11.17, "PBE0-D3(BJ)": 10.97, "r²SCAN-D4": 11.14, "B2GP-PLYP-D3(BJ)": 11.3, "CCSD(T)": 10.93}, "agreement": "They agree on its sign, and span 0.37 eV (3% of ωB97M-V's).", "of_which_eV": {"zero-point": -0.06, "spin–orbit": 0.09}}]}], "notes": ["In ωB97M-V the lowest dissociative ionisation here is e⁻ + ReOF → ReO⁺ + F + 2 e⁻, at 14.51 eV. It's the lowest in the other methods too.", "In ωB97M-V the lowest dissociative attachment here is e⁻ + ReOF → ReO + F⁻, at 2.56 eV. It's the lowest in the other methods too."]}, "structures": [{"species": "ReOF", "spin": "triplet", "⟨S²⟩_in_ωB97M-V": 2.01, "spins_relaxed": ["singlet", "triplet", "quintet"], "electronic_energies_of_other_low_spins_over_this_one_eV": {"singlet": {"ωB97M-V": 0.39, "PBE0-D3(BJ)": 0.38, "r²SCAN-D4": 0.36, "B2GP-PLYP-D3(BJ)": 0.35, "note": "This is a mixture of spins (⟨S²⟩ is 0.99 in ωB97M-V), so the pure singlet's gap may differ much. It's probably about twice as large."}}, "starts_relaxed": {"by the learned potential": 26, "by DFT": 15}, "in_ωB97X-D3(BJ)": {"parts": [{"part": "Re", "count": 1, "Hirshfeld_charge_e": 0.46, "Hirshfeld_spin": 1.98}, {"part": "O", "count": 1, "distances_Å": {"Re–O": 1.66}, "Hirshfeld_charge_e": -0.26, "Hirshfeld_spin": -0.03}, {"part": "F", "count": 1, "distances_Å": {"Re–F": 1.848}, "Hirshfeld_charge_e": -0.2, "Hirshfeld_spin": 0.04}], "angles_degrees": {"F–Re–O": [142]}, "zero_point_energy_eV": 0.122, "harmonic_wavenumbers_cm⁻¹": "163 694 1108", "atoms_Å": "Re 0.000 0.000 0.000; O -0.638 0.449 1.466; F 0.891 -1.381 -0.845"}}, {"species": "ReOF⁺", "spin": "quartet", "⟨S²⟩_in_ωB97M-V": 3.77, "spins_relaxed": ["doublet", "quartet"], "electronic_energies_of_other_low_spins_over_this_one_eV": {"doublet": {"ωB97M-V": 0.39, "PBE0-D3(BJ)": 0.51, "r²SCAN-D4": 0.42, "B2GP-PLYP-D3(BJ)": 0.34, "note": "This is a mixture of spins (⟨S²⟩ is 1.43 in ωB97M-V), so the pure doublet's gap may differ much."}}, "starts_relaxed": {"by the learned potential": 40, "by DFT": 16}, "in_ωB97X-D3(BJ)": {"parts": [{"part": "Re", "count": 1, "Hirshfeld_charge_e": 1.19, "Hirshfeld_spin": 2.92}, {"part": "O", "count": 1, "distances_Å": {"Re–O": 1.641}, "Hirshfeld_charge_e": -0.09, "Hirshfeld_spin": -0.01}, {"part": "F", "count": 1, "distances_Å": {"Re–F": 1.812}, "Hirshfeld_charge_e": -0.1, "Hirshfeld_spin": 0.08}], "angles_degrees": {"F–Re–O": [138]}, "zero_point_energy_eV": 0.131, "harmonic_wavenumbers_cm⁻¹": "192 773 1144", "atoms_Å": "Re 0.000 0.000 0.000; O -0.628 0.365 1.472; F 0.852 -1.389 -0.792"}}, {"species": "ReOF⁻", "spin": "doublet", "⟨S²⟩_in_ωB97M-V": 0.76, "spins_relaxed": ["doublet", "quartet", "sextet"], "starts_relaxed": {"by the learned potential": 44, "by DFT": 17}, "in_ωB97X-D3(BJ)": {"parts": [{"part": "Re", "count": 1, "Hirshfeld_charge_e": -0.25, "Hirshfeld_spin": 1.04}, {"part": "O", "count": 1, "distances_Å": {"Re–O": 1.696}, "Hirshfeld_charge_e": -0.42, "Hirshfeld_spin": -0.04}, {"part": "F", "count": 1, "distances_Å": {"Re–F": 1.915}, "Hirshfeld_charge_e": -0.32, "Hirshfeld_spin": 0.0}], "angles_degrees": {"F–Re–O": [180]}, "zero_point_energy_eV": 0.111, "harmonic_wavenumbers_cm⁻¹": "86 89 586 1037", "atoms_Å": "Re 0.000 0.000 0.000; O -0.763 0.822 1.272; F 0.859 -0.930 -1.437"}}], "notes_on_the_results": {"doubts": ["CCSD(T) is unsure, since its triples move it by 0.77 eV for e⁻ + ReOF → ReF⁺ + O + 2 e⁻ (and over 0.6 eV for 4 more thresholds).", "The methods disagree on the spin of ReF: the septet is lower in r²SCAN-D4, by up to 0.07 eV. The relaxed ReF is taken as the quintet in every method.", "The methods disagree on the spin of ReO: the doublet is lower in r²SCAN-D4, by up to 0.04 eV. The relaxed ReO is taken as the quartet in every method.", "The methods disagree on the spin of ReO: the sextet is lower in PBE0-D3(BJ) and r²SCAN-D4, by up to 0.15 eV. The relaxed ReO is taken as the quartet in every method.", "The run of ReO with spin–orbit coupling didn't converge in its own spin, so its values lack that shift.", "The methods disagree on the spin of ReO⁺: the triplet is lower in B2GP-PLYP-D3(BJ), by up to 0.37 eV. The relaxed ReO⁺ is taken as the quintet in every method.", "The methods disagree on the spin of ReO⁺: the singlet is lower in B2GP-PLYP-D3(BJ), by up to 0.14 eV. The relaxed ReO⁺ is taken as the quintet in every method."]}, "run_times": ["search over shapes, conformers and spins, with the learned potential OrbMol-v2, 2 runs (2 to 3 atoms): 13 to 17 s each on 4 vCPUs (AMD EPYC).", "ωB97X-D3(BJ) relaxations of a neutral species, with its vibrations, and its single points in four functionals and with spin–orbit coupling, and its ions at that structure, its Hartree–Fock orbitals and its dipole in small fields, in PySCF, 5 runs (1 to 3 atoms): 14 to 807 s each on 4 vCPUs (AMD EPYC).", "CCSD(T) in a quadruple-zeta basis, in PySCF, 12 runs (2 to 3 atoms): 59 to 300 s each on 8 vCPUs (AMD EPYC, Intel Xeon).", "search over the ions' shapes, conformers and spins, with the learned potential OrbMol-v2 (3 atoms): 16 s on 4 vCPUs (AMD EPYC).", "ωB97X-D3(BJ) relaxations of a cation, with its vibrations, and its single points in four functionals and with spin–orbit coupling, in PySCF, 5 runs (1 to 3 atoms): 7 to 621 s each on 4 vCPUs (AMD EPYC).", "ωB97X-D3(BJ) relaxations of an anion, with its vibrations, and its single points in four functionals and with spin–orbit coupling, in PySCF, 5 runs (1 to 3 atoms): 10 to 661 s each on 4 vCPUs (AMD EPYC).", "CCSD(T) in a quadruple-zeta basis, in PySCF, 6 runs (1 atoms): 5 to 10 s each on 4 vCPUs (AMD EPYC)."]}